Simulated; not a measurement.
{"formula": "TmNiC2", "space_group": "Amm2", "property": "vacancy", "of": {"defect": "Ni vacancy", "charge": 0}, "method": {"name": "r²SCAN supercell, relaxed in a fixed cell", "program": "our DFT code", "known_error": "In 25 pure metals the vacancy's energy was 0.3 eV from the measured one on average and up to 1.1 eV off; no alloy or metallic compound was checked, and of magnetic compounds only two oxides, whose O vacancies were 0.3 and 0.9 eV too high."}, "notes": ["It is in a supercell of 72 atoms that repeats every 9.8 Å.", "The 4f electrons of Tm are held in the core, so their moments are left out, and their number can't change beside a vacancy.", "In the compound the chemical potential of Ni is at most its element's, and wherever it is lower, the vacancy costs less by as much.", "The remaining notes are on the crystal's structure and ground state.", "Tm is calculated as trivalent, with its 4f electrons held in the core, so their moment and levels are left out. Its PAW file is pslibrary's, regenerated with an added f projector that was set by agreement with VASP."], "structure": {"cell": {"a": 3.496, "b": 4.463, "c": 5.932}, "sites": [["Tm", "2a", 0, 0, 0], ["Ni", "2b", 0.5, 0, 0.3909], ["C", "4e", 0.5, 0.1535, 0.7005]], "relaxed_in": "r²SCAN", "starting_structure": "a calculated one from the Materials Project"}, "values": {"formation_energy_with_its_atom_put_in_its_element_eV": 1.92, "the_same_with_no_atom_moved_eV": 2.2, "element_as": "ferromagnetic fcc Ni (space group Fm-3m)", "change_of_net_moment_without_4f_moments_muB": 0.0}, "ground_state": {"method": "r²SCAN", "program": "our DFT code", "energy_above_hull_meV_per_atom": 0, "magnetic_order_without_4f_moments": "none"}, "repeats": [{"of": "a vacancy", "report": ["Vacancy of Ni, by VASP in r²SCAN, with the atoms where our DFT code left them: 1.89 eV, against ferromagnetic fcc Ni (space group Fm-3m). VASP was run without spin, since the first relaxation ended with no moment, so it doesn't check the moment.", "It ran on the relaxation's k-points, where it gave 1.90 eV, and takes the first calculation's correction for finer ones. Its own bands weren't checked for crowding by electrons or holes.", "The repeat keeps the first calculation's atoms and supercell, so it doesn't show whether a lower form was missed, or test the supercell's size.", "The f projector that our DFT code uses for Tm was set by agreement with VASP, so the two codes aren't wholly independent here."]}], "notes_on_the_results": {"notes": ["Relaxing moves the nearest atoms: 4 C by 0.04 Å outwards.", "A learned potential (PET-OMat) gave DFT its first guess, and found no other low minimum by pushing the atoms around this vacancy."]}, "run_times": {"this_property": ["The learned potential PET-OMat, relaxations of a supercell with a vacancy (71 atoms, 1 defect position): 47 s on 16 vCPUs (AMD EPYC).", "Our DFT code, r²SCAN relaxation in a fixed cell, 2 runs (3×3×3 k-mesh, 5 steps): 75 s (72 atoms) and 93 s (71 atoms) on 16 vCPUs (AMD EPYC).", "Our DFT code, r²SCAN single point, 5 runs: from 17 s (4 atoms, 3,240 k-points) to 6.3 min (71 atoms, 180 k-points) on 16 vCPUs (AMD EPYC), summing to 11 min.", "Our DFT code, r²SCAN single point (4 atoms, 486 k-points): 16 s on 4 vCPUs (AMD EPYC).", "Together these used 3.9 vCPU-hours.", "Its runs, timed or not, include those on the perfect crystal, but not any shared ones behind its element's energy."]}}